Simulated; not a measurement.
{"formula": "La2NiBeI", "space_group": "P-6m2", "property": "electric field gradients and quadrupole couplings", "method": {"name": "r²SCAN+rVV10", "program": "our DFT code", "known_error": "These runs use our DFT code's usual PAW data, as the ground state did."}, "notes": ["The gradients are for atoms at rest. Vzz is the tensor's principal value of largest size. A coupling is the size of eQVzz/h, for the isotope's tabulated quadrupole moment Q (Stone, IAEA, INDC(NDS)-0833, 2021).", "Spin–orbit coupling is left out, which can move the gradients at and beside I. In our tests it moved some heavy elements' by next to nothing, and Bi's in Bi₂Se₃ by over half.", "The gradients are those of the magnetic state, whose order, uneven filling of the orbitals or slight distortion can give a site a gradient or an asymmetry that the structure's symmetry forbids. Where it makes a site's atoms differ, the largest is given. An NQR line leaves out the hyperfine field of that order, which would split it."], "caution": "Some of these results are doubtful; see the notes after them.", "values": {"sites": {"La": {"Vzz_1e21_V_per_m2": -2.71, "asymmetry": 0.0, "isotope": "139La", "quadrupole_coupling_size_MHz": 13.5, "highest_NQR_line_MHz": 2.89}, "Ni": {"Vzz_1e21_V_per_m2": 6.28, "asymmetry": 0.0, "isotope": "61Ni", "quadrupole_coupling_size_MHz": 24.6, "highest_NQR_line_MHz": 12.3}, "Be": {"Vzz_1e21_V_per_m2": 0.45, "asymmetry": 0.0, "isotope": "9Be", "quadrupole_coupling_size_MHz": 0.58, "highest_NQR_line_MHz": 0.29}, "I": {"Vzz_1e21_V_per_m2": 12.6, "asymmetry": 0.0, "Vzz_axis": "along c", "isotope": "127I", "quadrupole_coupling_size_MHz": 209, "highest_NQR_line_MHz": 62.8}}}, "structure": {"cell": {"a": 4.087, "c": 8.792}, "sites": [["La", "2g", 0, 0, 0.2068], ["Ni", "1c", "1/3", "2/3", 0], ["Be", "1e", "2/3", "1/3", 0], ["I", "1d", "1/3", "2/3", 0.5]], "relaxed_in": "r²SCAN+rVV10", "starting_structure": "a calculated one, made by putting other elements into a structure from the Materials Project or the Crystallography Open Database and relaxing it with the learned potential PET-OMat"}, "ground_state": {"method": "r²SCAN+rVV10", "program": "our DFT code", "energy_above_hull_meV_per_atom": 0, "magnetic_order": "ferromagnetic", "kind_of_order_is_decided_in_this_method": false}, "notes_on_the_results": {"notes": ["By Löwdin's projections in our DFT code, I's p orbital along the axis of Vzz holds 1.68 electrons, and the two across it 1.79 each on average. These counts move charge from anions to cations, so they compare only between sites with like neighbours, and to about 0.03 electron. In our tests an imbalance of under 0.2 electron followed the gradient poorly.", "The gradient at Ni is less sure than the known error says. In our repeats of gradients over 0.3 × 10²¹ V/m² that passed our other checks, our DFT code's and VASP's sizes differed by over a quarter at 17 of 48 sites of Ni, against 4% of the sites of most other elements.", "At La, Ni and Be, a coarser mesh of k-points may change the gradient by up to a quarter, or by 0.04 × 10²¹ V/m² where it is small.", "The remaining notes are on the crystal's structure and ground state.", "The magnetic order is undecided, since a rougher run with opposed spins, which are slight within the atomic spheres, ended near or below parallel spins and wasn't followed up. DFT often gives a metal weak moments that the real one lacks, so this one's may not be real."]}, "run_times": {"this_property": ["Our DFT code, r²SCAN+rVV10 single point with electric field gradients (5 atoms, 4,000 k-points, spin-polarised): 3.2 min on 4 vCPUs (Intel Xeon).", "Our DFT code, r²SCAN+rVV10 single point with electric field gradients on a coarser k-mesh as a check (5 atoms, 2,048 k-points, spin-polarised): 10 min on 4 vCPUs (Intel Xeon).", "Our DFT code, r²SCAN+rVV10 single point (5 atoms, 864 k-points, spin-polarised): 73 s on 4 vCPUs (AMD EPYC).", "Together these used 59 vCPU-minutes."]}}